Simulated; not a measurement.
{"formula": "Ca2Cu4AsP3", "space_group": "P-4m2", "property": "relaxed structure and formation energy", "method": {"name": "r²SCAN", "program": "dft", "known_error": "On compounds other than oxides and halides in our tests, it missed measured formation enthalpies by 0.06 eV per atom and volumes by 1.6% on average. Its competing phases and elements may have used any of our builds. Put on one zero, their energies agreed within 0.13 meV per atom in nine of ten, but about one magnetic run in fifty ended in another state."}, "notes": ["A learned potential took the relaxation's first steps, and DFT finished it. No distortion of lower symmetry was looked for, except any that an order of spins or orbitals brings, so the crystal may be unstable against one.", "The hull is built from a list of measured and predicted phases of these elements, in the same method. Most of those were relaxed by a learned potential and then loosely by DFT, which in a few left the potential's cell as it was.", "In our tests the cohesive energies of 22 transition metals missed by 0.4 eV per atom on average, and a compound carries its elements' errors in proportion.", "The states at the Fermi level are averaged over about 0.1 eV.", "A label such as Cu1 counts that element's sites, in the structure's order.", "Our list of phases has no other structure of this formula, so none was compared."], "values": {"formation_energy_eV_per_atom": -0.615, "energy_above_hull_meV_per_atom": 37, "cohesive_energy_eV_per_atom": 3.89, "band_gap_eV": 0.0, "states_at_fermi_level_per_eV_per_atom": 0.27, "unenhanced_sommerfeld_coefficient_mJ_per_K2_per_mol_of_atoms": 0.65, "density_g_per_cm3": 5.16, "volume_Å3_per_atom": 16.15, "magnetic_order": "none", "dimensions_of_bonding": 3, "is_polar": false, "nearest_neighbours_Å": {"Cu–P": 2.28, "Cu–As": 2.43, "Ca–P": 3.04}, "neighbours": {"Ca": "6 P (4 at 3.04 and 2 at 3.28 Å), 8 Cu (4 at 3.11 and 4 at 3.12 Å) and 2 As at 3.28 Å [1 more P at 3.69 Å]", "Cu1 and Cu2": "4 P at 2.41 Å, 4 Cu at 2.86 Å and 4 Ca at 3.12 Å [CuP₄ tetrahedron, angles 107 to 114°]", "Cu3": "3 P (1 at 2.28 and 2 at 2.43 Å) and 2 As at 2.43 Å", "As": "4 Cu at 2.43 Å, 4 P at 2.86 Å and 4 Ca at 3.28 Å", "P1": "4 Cu at 2.43 Å, 4 As at 2.86 Å and 4 Ca at 3.28 Å", "P2": "5 Cu (1 at 2.28 and 4 at 2.41 Å) and 4 Ca at 3.04 Å"}, "lowest_mixture_of_other_formulas": [{"formula": "Ca2Cu3P4", "space_group": "Ibam", "share_of_atoms": 0.495, "formation_energy_eV_per_atom": -0.733, "structure_is_from": "OQMD"}, {"formula": "CaCu4P2", "space_group": "P4_2/mnm", "share_of_atoms": 0.28, "formation_energy_eV_per_atom": -0.514, "structure_is_from": "the Materials Project"}, {"formula": "Ca2Cu3As4", "space_group": "C222", "share_of_atoms": 0.225, "formation_energy_eV_per_atom": -0.649, "structure_is_from": "our own calculations"}], "energy_above_that_mixture_meV_per_atom": 37}, "structure": {"cell": {"a": 4.039, "c": 9.905}, "sites": [["Ca", "2g", 0, 0.5, 0.2395], ["Cu", "1a", 0, 0, 0], ["Cu", "1b", 0.5, 0.5, 0], ["Cu", "2g", 0, 0.5, 0.637], ["As", "1c", 0.5, 0.5, 0.5], ["P", "1d", 0, 0, 0.5], ["P", "2g", 0, 0.5, 0.8667]], "relaxed_in": "r²SCAN", "before_relaxation": {"source": "a calculated one from the Alexandria database", "space_group": "P-4m2", "cell": {"a": 4.06, "c": 10.009}, "sites": [["Ca", "2g", 0, 0.5, 0.2385], ["Cu", "1a", 0, 0, 0], ["Cu", "1b", 0.5, 0.5, 0], ["Cu", "2g", 0, 0.5, 0.6386], ["As", "1c", 0.5, 0.5, 0.5], ["P", "1d", 0, 0, 0.5], ["P", "2g", 0, 0.5, 0.8672]]}}, "notes_on_the_results": {"notes": ["Through its 2 As and 6 P, Ca shares faces with 4 Ca and 5 Cu, edges with 4 Ca and 4 Cu, and corners with 4 Ca and 12 Cu. Through their 4 P, Cu1 and Cu2 each share edges with 4 Ca and 4 Cu, and corners with 8 Ca and 8 Cu (Cu–P–Cu 114 to 123°). Through its 2 As and 3 P, Cu3 shares faces with 5 Ca, edges with 4 Cu, and corners with 4 Ca and 8 Cu (Cu–As/P–Cu 112 to 123°).", "The formation energy is relative to fcc Ca, fcc Cu, black As (not its usual form) and black P (measured enthalpies usually start from red P or else from white P, which lies higher).", "No lower state came from starting with parallel spins.", "Its electrons could fill whole bands, but these overlap the next by at least 1.14 eV."]}, "run_times": {"relaxation_and_ground_state": ["The learned potential PET-MAD, first guess at the structure, which DFT may not use (10 atoms): 13 s on 4 vCPUs (AMD EPYC).", "r²SCAN single point, 5 runs (10 atoms): from 11 s (196 k-points, light settings) to 24 s (576 k-points) on 4 vCPUs (AMD EPYC), summing to 83 s.", "r²SCAN relaxation (10 atoms, 256 k-points, 4 steps): 10 s on 16 vCPUs (AMD EPYC).", "r²SCAN single point with band energies (10 atoms, 294 k-points, bands at 148 k-points): 13 s on 16 vCPUs (AMD EPYC).", "Together these used 13 vCPU-minutes."]}}